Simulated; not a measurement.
{"formula": "C8H8ClN3O5Ru", "space_group": "P-1", "property": "band gap", "method": {"name": "HSE06, without phonons or spin–orbit coupling, but for the values that name the coupling", "program": "dft", "known_error": ""}, "notes": ["If this gap lies between the filled and the empty d levels of Ru, excitations within that shell can absorb light far below it.", "Coordinates of k are in the reciprocal axes of the conventional cell."], "structure": {"cell": {"a": 6.274, "b": 7.887, "c": 11.509, "alpha": 95.46, "beta": 89.7, "gamma": 93.92}, "sites": [["Ru", "2i", 0.0169, 0.2162, 0.2334], ["C", "2i", 0.0065, 0.4379, 0.6489], ["C", "2i", 0.1668, 0.2836, 0.105], ["C", "2i", 0.1864, 0.5079, 0.3975], ["C", "2i", 0.1998, 0.8972, 0.8602], ["C", "2i", 0.1893, 0.0061, 0.225], ["C", "2i", 0.263, 0.737, 0.128], ["C", "2i", 0.2807, 0.2968, 0.6933], ["C", "2i", 0.2935, 0.4556, 0.7548], ["O", "2i", 0.1307, 0.8799, 0.1424], ["O", "2i", 0.2639, 0.3255, 0.0263], ["O", "2i", 0.3388, 0.9643, 0.9144], ["O", "2i", 0.3425, 0.9925, 0.2891], ["O", "2i", 0.4079, 0.2956, 0.4002], ["N", "2i", 0.0992, 0.2885, 0.6278], ["N", "2i", 0.1233, 0.5417, 0.7264], ["N", "2i", 0.2323, 0.3563, 0.3566], ["H", "2i", 0.045, 0.1887, 0.57], ["H", "2i", 0.1878, 0.6503, 0.0587], ["H", "2i", 0.2676, 0.6747, 0.2084], ["H", "2i", 0.2844, 0.5848, 0.463], ["H", "2i", 0.3826, 0.1917, 0.6906], ["H", "2i", 0.4124, 0.5114, 0.8169], ["H", "2i", 0.4054, 0.1736, 0.3639], ["H", "2i", 0.4242, 0.7791, 0.1033], ["Cl", "2i", 0.1643, 0.882, 0.5945]], "relaxed_in": "r²SCAN+rVV10", "starting_structure": "a measured one from the Crystallography Open Database"}, "values": {"band_gap_eV": 3.36, "gap_type": "indirect", "valence_top_at": "zone-boundary point k = (0, 0.5, 0)", "conduction_bottom_at": "zone-boundary point k = (0.5, −0.5, 0.5)", "least_direct_gap_eV": 3.46, "least_direct_gap_at": "zone-boundary point k = (0.5, −0.5, 0)", "band_gap_with_spin_orbit_eV": 3.36}, "ground_state": {"method": "r²SCAN+rVV10", "program": "dft", "energy_above_hull_meV_per_atom": 246, "band_gap_eV": 2.55, "magnetic_order": "none"}, "notes_on_the_results": {"notes": ["Spin–orbit coupling doesn't change the gap in r²SCAN on this structure, and so is taken not to change HSE06's."]}, "run_times": {"this_property": ["HSE06 single point with band energies (52 atoms, 18 k-points, bands at 7 k-points): 29 s on 32 vCPUs (AMD EPYC).", "r²SCAN single point, 2 runs (52 atoms): 5 s (18 k-points) and 25 s (80 k-points) on 16 vCPUs (AMD EPYC).", "r²SCAN single point with band energies, 3 runs (52 atoms, 18 k-points): from 7 s (bands at 15 k-points) to 16 s (bands at 51 k-points) on 16 vCPUs (AMD EPYC), summing to 38 s.", "r²SCAN+SOC single point with band energies (52 atoms, 18 k-points, with a search for the band edges over many further k-points): 63 s on 16 vCPUs (Intel Xeon).", "Together these used 50 vCPU-minutes.", "Of these, the runs added for a study of the band edges with spin–orbit coupling (methods run: r²SCAN, r²SCAN+SOC) used 35 vCPU-minutes.", "A calculation may also rest on runs that weren't added for it."]}}